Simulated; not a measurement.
{"formula": "Sc2Cu2Ga3", "space_group": "Cmcm", "property": "orbital make-up of the electronic states", "method": {"name": "r²SCAN, with Löwdin's projections of the states", "program": "our DFT code", "known_error": "In our tests on 61 crystals, our DFT code and VASP agreed within 0.05 eV on a centre and 1 point on a share nine times in ten, but another choice of orbitals often changes a share by 10 to 60% of itself, and typically moves a centre by 0.1 eV, or by 0.3 for an early metal's d and 0.7 for a metal's p."}, "notes": ["Our DFT code projects the states on free atoms' orbitals, made orthogonal by Löwdin's method, and our own script averages over energy, so counts and shares are approximate.", "A shell's centre is the mean energy of the middle 80% of its filled states, over all its element's atoms, and its marks are the means around their 10% and 90% points. Its count includes its share of the bonds, so a formally empty shell has one too.", "Energies are from the Fermi level, and states are counted down to −12 eV, or −17 for Sc 3d, Ga 4s and Ga 4p. A shell may have gaps between its marks, so its centre is a mean and needn't be a level. Weight in a distant band can pull a mark far out, and the centre too.", "Densities of states are of both spins, and are converged to about 5%, except beside narrow peaks and in dips. Those at the Fermi level are averaged over about 0.1 eV, so beside a steep edge they take in its tail.", "The rest of the states lies in shells that aren't named, such as most elements' outer s, or in no orbital, as between the atoms. Most metals' empty p shells aren't projected on, so their neighbours' counts and shares take in part of that weight.", "The d shell of Sc is wide enough to take in part of the neighbours' states, so its weight in the filled states and at the Fermi level can be too high."], "structure": {"cell": {"a": 4, "b": 17.308, "c": 6.733}, "sites": [["Sc", "4c", 0, 0.0493, 0.25], ["Sc", "4c", 0, 0.8424, 0.25], ["Cu", "8f", 0, 0.3053, 0.5583], ["Ga", "4c", 0, 0.2238, 0.25], ["Ga", "8f", 0, 0.4357, 0.0673]], "relaxed_in": "r²SCAN", "starting_structure": "a calculated one from the Alexandria database"}, "values": {"filled_shells": {"Sc 3d": {"electrons_per_atom": 1.8, "centre_eV": -1.67, "lower_mark_eV": -5.7, "upper_mark_eV": -0.2}, "Cu 3d": {"electrons_per_atom": 9.7, "centre_eV": -3.37, "lower_mark_eV": -4.2, "upper_mark_eV": -2.5}, "Ga 4s": {"electrons_per_atom": 1.2, "centre_eV": -6.75, "lower_mark_eV": -9.1, "upper_mark_eV": -2.3}, "Ga 4p": {"electrons_per_atom": 2.7, "centre_eV": -2.66, "lower_mark_eV": -6.5, "upper_mark_eV": -0.4}}, "states_at_the_fermi_level_per_eV_per_atom": 0.5, "mean_states_per_eV_per_atom_in_ranges_from_the_fermi_level": {"−1.5 to 0 eV": 0.57, "−0.3 to 0 eV": 0.59, "0 to 0.3 eV": 0.55, "0 to 1.5 eV": 0.41}, "shares_at_the_fermi_level_percent": {"Sc 3d": 47, "Ga 4p": 36, "Cu 3d": 9, "Ga 4s": 3, "the rest": 6}, "states_at_the_fermi_level_per_eV_per_atom_of_its_element": {"Sc 3d": 0.82, "Cu 3d": 0.16, "Ga 4s": 0.029, "Ga 4p": 0.42}}, "ground_state": {"method": "r²SCAN", "program": "our DFT code", "energy_above_hull_meV_per_atom": 56, "magnetic_order": "none"}, "notes_on_the_results": {"notes": ["Within 1.5 eV of the Fermi level the density of states, per eV and atom and averaged over about 0.1 eV, is highest (0.78) at −0.50 eV. Within 1.5 eV of the Fermi level it is lowest (0.18) at +0.95 eV."]}, "run_times": {"this_property": ["Our DFT code, r²SCAN single point with density of states (14 atoms, 486 k-points, 2,890-point k-mesh for the density of states): 2.5 min on 16 vCPUs (Intel Xeon)."]}}